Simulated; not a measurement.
{"formula": "Sc4SnBiN", "space_group": "Cmcm", "property": "plasma frequency and Fermi velocity", "method": {"name": "r²SCAN", "program": "The DFT code and BoltzTraP2 26.3.1", "known_error": "In our tests on 28 metals, its plasma frequencies missed the measured ones by 13% in the median and were mostly too high, most of all in the magnets Fe and FeSn, at 1.7 and 2.6 times the measured."}, "notes": ["BoltzTraP2 interpolated the bands from 808 irreducible k-points. The sums over the Fermi surface are at 300 K, without spin–orbit coupling. The plasma frequency is Drude's, unscreened. All electrons are taken to have one mean free path λ, which isn't calculated. Correlations that make electrons heavier are left out.", "These are the figures of the magnetic order that is given, and can change much with that order."], "caution": "The crystal's structure or ground state is in some doubt; see the notes after the results.", "structure": {"cell": {"a": 6.194, "b": 15.12, "c": 6.197}, "sites": [["Sc", "4c", 0, 0.0941, 0.25], ["Sc", "4c", 0, 0.4017, 0.25], ["Sc", "8d", 0.25, 0.25, 0], ["Sn", "4c", 0, 0.8945, 0.25], ["Bi", "4c", 0, 0.6021, 0.25], ["N", "4c", 0, 0.2494, 0.25]], "relaxed_in": "r²SCAN", "starting_structure": "a calculated one from the Alexandria database"}, "values": {"plasma_frequency_eV": 2.18, "rms_fermi_velocity_1e5_m_per_s": 2.85, "resistivity_times_mean_free_path_1e-16_ohm_m2": 31.4, "lowest_plasma_frequency_eV": 1.78, "highest_plasma_frequency_eV": 2.36, "resistivity_times_mean_free_path_along_best_axis_1e-16_ohm_m2": 27.6, "resistivity_times_mean_free_path_along_worst_axis_1e-16_ohm_m2": 43.1, "spin_polarisation_of_current_percent": 32}, "ground_state": {"method": "r²SCAN", "program": "dft", "energy_above_hull_meV_per_atom": 36, "magnetic_order": "ferromagnetic"}, "notes_on_the_results": {"notes": ["The plasma frequency is 2.36 eV along c, 2.35 along a and 1.78 along b, with a root mean square of 2.18.", "The resistivity times λ is 27.6 × 10⁻¹⁶ Ω m² along c, 27.8 along a and 43.1 along b, with a harmonic mean of 31.4.", "The mean plasma frequency is 1.77 eV for the majority spin and 1.27 eV for the minority spin, which add in squares. In these sums the two spins have 0.31 and 0.15 states per eV and atom, with root-mean-square velocities of 2.83 and 2.90 × 10⁵ m/s. With one relaxation time, the current's spin polarisation is 32%, in favour of the majority spin.", "The remaining notes are on the crystal's structure and ground state.", "DFT often gives a metal weak moments that the real one lacks, so this one's may not be real."]}, "run_times": {"this_property": ["r²SCAN single point with band energies, 8 runs (14 atoms, 320 k-points, spin-polarised): from 35 s (bands at 60 k-points) to 71 s (bands at 320 k-points) on 16 vCPUs (AMD EPYC), summing to 7.5 min.", "BoltzTraP2, band interpolation and Boltzmann transport, 4 runs (14 atoms, 19 bands): from 4 s (60 irreducible k-points) to 7 s (808 irreducible k-points) on 4 vCPUs (AMD EPYC), summing to 21 s.", "Together these used 2.0 vCPU-hours."]}}